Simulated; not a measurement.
{"formula": "Sr2Cu4SnAs3", "space_group": "P-4m2", "property": "plasma frequency and Fermi velocity", "method": {"name": "r²SCAN", "program": "The DFT code and BoltzTraP2 26.3.1", "known_error": "In our tests on 28 metals, its plasma frequencies missed the measured ones by 13% in the median and were mostly too high, most of all in the magnets Fe and FeSn, at 1.7 and 2.6 times the measured."}, "notes": ["BoltzTraP2 interpolated the bands from 4464 irreducible k-points. The sums over the Fermi surface are at 300 K, without spin–orbit coupling. The plasma frequency is Drude's, unscreened. All electrons are taken to have one mean free path λ, which isn't calculated. Correlations that make electrons heavier are left out."], "values": {"plasma_frequency_eV": 3.62, "rms_fermi_velocity_1e5_m_per_s": 5.31, "resistivity_times_mean_free_path_1e-16_ohm_m2": 22.7, "lowest_plasma_frequency_eV": 1.63, "highest_plasma_frequency_eV": 4.28, "resistivity_times_mean_free_path_along_best_axis_1e-16_ohm_m2": 16.8, "resistivity_times_mean_free_path_along_worst_axis_1e-16_ohm_m2": 74.3}, "structure": {"cell": {"a": 4.297, "c": 10.509}, "sites": [["Sr", "2g", 0, 0.5, 0.2329], ["Cu", "1a", 0, 0, 0], ["Cu", "1b", 0.5, 0.5, 0], ["Cu", "2g", 0, 0.5, 0.6434], ["Sn", "1c", 0.5, 0.5, 0.5], ["As", "1d", 0, 0, 0.5], ["As", "2g", 0, 0.5, 0.8731]], "relaxed_in": "r²SCAN", "starting_structure": "a calculated one from the Alexandria database"}, "ground_state": {"method": "r²SCAN", "program": "dft", "energy_above_hull_meV_per_atom": 35, "magnetic_order": "none"}, "notes_on_the_results": {"notes": ["The plasma frequency is 4.28 eV in the ab plane and 1.63 along c, with a root mean square of 3.62. On their own k-mesh, these sums have 0.34 states per eV and atom at the Fermi level.", "The resistivity times λ is 16.8 × 10⁻¹⁶ Ω m² in the ab plane and 74.3 along c, with a harmonic mean of 22.7."]}, "run_times": {"this_property": ["r²SCAN single point with band energies (10 atoms, 256 k-points, bands at 50 k-points): 32 s on 4 vCPUs (AMD EPYC).", "r²SCAN single point with band energies, 14 runs (10 atoms, 256 k-points): from 11 s (bands at 115 k-points) to 87 s (bands at 836 k-points) on 16 vCPUs, summing to 8.7 min.", "BoltzTraP2, band interpolation and Boltzmann transport, 5 runs (10 atoms, 5 bands): from 5 s (50 irreducible k-points) to 24 s (1,672 irreducible k-points) on 4 vCPUs (AMD EPYC), summing to 50 s.", "BoltzTraP2, band interpolation and Boltzmann transport (10 atoms, 5 bands, 4,464 irreducible k-points): 2.2 min on 32 vCPUs (AMD EPYC).", "Together these used 3.6 vCPU-hours."]}}